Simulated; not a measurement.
{"formula": "Na3Ta3WN8", "space_group": "R-3m", "property": "spin–orbit splittings at the band edges", "method": {"name": "r²SCAN with spin–orbit coupling", "program": "dft", "known_error": "In our tests on 11 semiconductors with no atom heavier than tellurium, r²SCAN's split-off energies were typically 5% under the measured ones (in Carrier and Wei, arXiv:cond-mat/0403409), while its gaps are usually too narrow, and its spin splittings have had only one test against measurement (Sakano et al., arXiv:1205.3005)."}, "notes": ["The bands, and so the gap, were made self-consistent with spin–orbit coupling, with no atom moved.", "The crystal has an inversion, which with time reversal keeps every level twofold, so no band's spins are split.", "The remaining notes are on the crystal's structure and ground state.", "The gap in r²SCAN is typically 20 to 30% too narrow, by our tests."], "structure": {"cell": {"a": 6.176, "c": 17.103}, "sites": [["Na", "9d", 0.5, 0, 0.5], ["Ta", "9e", 0.5, 0, 0], ["W", "3a", 0, 0, 0], ["N", "6c", 0, 0, 0.2697], ["N", "18h", 0.1622, 0.8378, 0.0622]], "relaxed_in": "r²SCAN", "starting_structure": "a calculated one from the Alexandria database"}, "values": {"r²SCAN_gap_without_the_coupling_eV": 1.3, "r²SCAN_gap_with_the_coupling_eV": 1.22, "valence_top_at": "Γ", "conduction_bottom_at": "Γ", "valence_spin_splitting_meV": 0, "valence_spin_splitting_coefficient_α_eV_Å": 0, "conduction_spin_splitting_meV": 0, "conduction_spin_splitting_coefficient_α_eV_Å": 0}, "ground_state": {"method": "r²SCAN", "program": "dft", "energy_above_hull_meV_per_atom": 67, "magnetic_order": "none"}, "notes_on_the_results": {"notes": ["Without the coupling, the conduction edge at Γ has three levels within 175 meV. With it, the second pair of levels there lies 195 meV higher than the first, and the third 211 meV higher. The closest fit to one threefold level has a split-off energy of 46 meV. That doesn't count as a value, since the fit misses one of the levels by 16 meV.", "Without the coupling, the valence edge isn't a threefold level that lies clear of the other bands, so it gets no split-off energy."]}, "run_times": {"this_property": ["r²SCAN+SOC single point with band energies (15 atoms, 4×4×4 k-mesh, with a search for the band edges over many further k-points): 5 s on 16 vCPUs (AMD EPYC)."]}}